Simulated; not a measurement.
{"formula": "K4SnTe2Se2", "space_group": "Pnma", "property": "lattice thermal conductivity", "of": {"temperature_K": 300}, "method": {"name": "the phonons' Boltzmann equation with three-phonon, four-phonon and isotope scattering, and wave-like tunnelling between branches, on forces from r²SCAN+rVV10", "program": "The DFT code, phono3py 4.13 and FourPhonon 1.3, with our own scripts for the force constants", "known_error": "In our test of r²SCAN near 300 K on 7 crystals with such strongly damped phonons, it was typically a factor of 1.4 from the measured value, and mostly too low."}, "notes": ["The crystal is taken as perfectly ordered, and any mixing of its elements on one kind of site, as in a solid solution, would usually lower the conductivity, and greatly if their masses differ widely.", "The conductivity is a mean over directions, for the perfect lattice as it is at 0 K, whether or not that survives to this temperature.", "The force constants were fitted to the forces in 40 randomly displaced supercells, with Born charges found by perturbation theory with r²SCAN.", "The strongest bonds set the cubic forces' share, which says little of a loosely held atom.", "The carriers' medians are weighted by the heat that each mode carries, and that of the free path needn't be the product of the other two. These medians follow whichever modes still carry the heat, so more scattering can raise them.", "Branches are counted from the lowest at each wavevector.", "The phonons' mesh has 175 wavevectors, and a listed mode's share of the heat is that of all its equivalent wavevectors together. The modes nearest Γ also stand for the longer waves that the mesh misses, so their shares, and those of the lowest frequencies, depend on the mesh.", "Tunnelling between branches is in the conductivity, and is left out of the shares of the heat and of the medians.", "An element's sites are numbered in the order in which the structure lists them.", "Wavevectors q are in the reciprocal axes of the conventional cell.", "The values leave out spin–orbit coupling.", "The remaining notes are on the crystal's structure and ground state.", "The gap in r²SCAN+rVV10 is typically 20 to 30% too narrow, by our tests.", "With spin–orbit coupling a gap in r²SCAN+rVV10 is usually too narrow, so it needn't be nearer the real one than the gap without."], "caution": "Some of these results are doubtful; see the notes after them.", "structure": {"cell": {"a": 14.754, "b": 10.618, "c": 8.433}, "sites": [["K", "4a", 0, 0, 0], ["K", "4c", 0.0671, 0.25, 0.4777], ["K", "8d", 0.2283, 0.5349, 0.6446], ["Sn", "4c", 0.3389, 0.25, 0.7643], ["Te", "4c", 0.1618, 0.25, 0.877], ["Te", "4c", 0.3325, 0.25, 0.4356], ["Se", "8d", 0.0822, 0.5536, 0.3564]], "relaxed_in": "r²SCAN+rVV10", "starting_structure": "a calculated one from the Materials Project"}, "values": {"conductivity_W_per_m_K": 0.38, "conductivity_by_axis_W_per_m_K": {"a": 0.31, "b": 0.47, "c": 0.37}, "isotopically_pure_conductivity_W_per_m_K": 0.39, "conductivity_in_100_nm_grains_W_per_m_K": 0.34, "conductivity_by_axis_within_one_100_nm_grain_W_per_m_K": {"a": 0.28, "b": 0.41, "c": 0.32}, "frequency_below_which_heat_is_carried_in_100_nm_grains_cm-1": {"50%": 22, "90%": 78}, "percent_of_heat_by_the_lowest_three_branches_in_100_nm_grains": 61, "lattice_thermal_diffusivity_mm2_per_s": 0.35, "isochoric_heat_capacity_MJ_per_m3_K": 1.1, "heat_carriers": {"median_free_path_nm": 13, "median_speed_km_per_s": 1.4, "median_lifetime_ps": 7.9, "percent_of_heat_capacity_that_carries_half_the_heat": 0.47}, "frequency_below_which_heat_is_carried_cm-1": {"50%": 20, "90%": 57}, "percent_of_heat_by_frequency_cm-1": {"0 to 20": 51, "20 to 40": 33, "40 to 60": 6, "60 to 80": 2, "80 to 100": 2, "100 to 120": 1, "over 120": 5}, "percent_of_heat_by_branch": {"1": 24, "2": 23, "3": 21, "4": 4, "5": 3, "6": 2, "7 to 108": 24}, "modes_that_carry_the_most_heat": [{"branch": 3, "at": "q = (0, 1/5, 0)", "equivalent_wavevectors": 2, "frequency_cm-1": 18, "speed_km_per_s": 2.8, "lifetime_ps": 17, "percent_of_heat": 4.1}, {"branch": 3, "at": "q = (0, 0, 1/7)", "equivalent_wavevectors": 2, "frequency_cm-1": 14, "speed_km_per_s": 2.2, "lifetime_ps": 25, "percent_of_heat": 3.3}, {"branch": 2, "at": "q = (0, 0, 1/7)", "equivalent_wavevectors": 2, "frequency_cm-1": 10, "speed_km_per_s": 1.8, "lifetime_ps": 39, "percent_of_heat": 3.2}, {"branch": 3, "at": "q = (1/5, 1/5, 0)", "equivalent_wavevectors": 4, "frequency_cm-1": 22, "speed_km_per_s": 2.7, "lifetime_ps": 9.4, "percent_of_heat": 3.2}, {"branch": 1, "at": "q = (0, 1/5, 0)", "equivalent_wavevectors": 2, "frequency_cm-1": 11, "speed_km_per_s": 1.8, "lifetime_ps": 31, "percent_of_heat": 3.0}, {"branch": 1, "at": "q = (1/5, 1/5, 1/7)", "equivalent_wavevectors": 8, "frequency_cm-1": 13, "speed_km_per_s": 1.4, "lifetime_ps": 18, "percent_of_heat": 2.8}, {"branch": 2, "at": "q = (1/5, 1/5, 0)", "equivalent_wavevectors": 4, "frequency_cm-1": 13, "speed_km_per_s": 1.7, "lifetime_ps": 19, "percent_of_heat": 2.6}, {"branch": 1, "at": "q = (0, 1/5, 1/7)", "equivalent_wavevectors": 4, "frequency_cm-1": 11, "speed_km_per_s": 1.2, "lifetime_ps": 33, "percent_of_heat": 2.4}], "heat_capacity_weighted_anharmonic_linewidth_percent_of_frequency": 5.5, "cubic_forces_at_classical_thermal_displacements_percent_of_harmonic": 24, "four_phonon_percent_of_heat_carrying_phonons_scattering": 10, "tunnelling_percent_of_conductivity": 33}, "ground_state": {"method": "r²SCAN+rVV10", "program": "dft", "energy_above_hull_meV_per_atom": 0, "magnetic_order": "none"}, "notes_on_the_results": {"notes": ["The conductivity would be 8% higher without four-phonon scattering, and unchanged in the relaxation-time approximation.", "Our own correction for the longest sound waves, which phono3py's mesh samples poorly, gives 12% of the conductivity.", "The grains' walls are taken to scatter every phonon. The conductivity in grains includes 0.13 W/(m K) of tunnelling, which was calculated again with the walls' scattering added to the modes' widths. The values by axis within one grain include tunnelling.", "Tunnelling isn't calculated again for the mean values without four-phonon scattering and with one isotope of each element, but is held at 0.13 W/(m K).", "By the fitted force constants, the lowest optical mode at Γ is 26 cm⁻¹, moving the atoms mostly along c, with 68% of its kinetic energy on Te (38% on Te1 and 30% on Te2), 14% on K and 14% on Sn; and the lowest mode of the waves that double the cell, at q = (1/2, 0, 0), is 18 cm⁻¹, moving the atoms mostly along c, with 46% of its kinetic energy on Te (25% on Te1 and 20% on Te2), 20% on K (10% on K3), 18% on Se and 17% on Sn. Under 40 cm⁻¹ the fit can be off by tens of cm⁻¹, and can hide a weak instability. A mode can be low because its atoms are heavy, so these shares needn't show which atom is held most loosely.", "At 300 K its phonons are strongly damped. Heat then also shifts their frequencies, which is left out, and can change the value by a third or more.", "A separate calculation of its harmonic spectrum, by frozen waves, found no imaginary mode at its own wavevectors.", "The remaining notes are on the crystal's structure and ground state.", "The ground state's band edges weren't searched for again with spin–orbit coupling, so its gap with that may be too wide."]}, "run_times": {"this_property": ["Drawing of randomly displaced supercells: 2 s on 4 vCPUs (AMD EPYC).", "r²SCAN+rVV10 single point, 44 runs: from 37 s (108 atoms, 2 k-points) to 7.3 min (180 atoms, 2×2×2 k-mesh) on 16 vCPUs (Intel Xeon), summing to 73 min.", "r²SCAN DFPT permittivity and Born charges with their ground state (36 atoms, 18 k-points, further k-points of its own for the field's response): 3.3 min on 16 vCPUs (Intel Xeon).", "phono3py and FourPhonon, phonon Boltzmann transport with three-phonon scattering and randomly sampled four-phonon processes, after a fit of force constants to given forces (36 atoms, 175 three-phonon q-points): 5.8 min on 16 vCPUs (AMD EPYC).", "Together these used 22 vCPU-hours."]}}